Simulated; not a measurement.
{"formula": "Ca2AgAu4Si3", "space_group": "P-4m2", "property": "Mössbauer parameters", "of": {"nucleus": "197Au"}, "method": {"name": "r²SCAN", "program": "dft", "known_error": "Those of linear gold(I) were 11 to 38% too small, and those of square-planar gold(III) up to 1.9 mm/s off, most of all where the measured one is near zero."}, "notes": ["Spin–orbit coupling is left out, which can move the gradients at and beside Au. In our tests it moved some heavy elements' by next to nothing, and Bi's in Bi₂Se₃ by over half.", "The line was fitted to shifts from −1.47 to +2.45 mm/s, so one outside that range may be further off."], "caution": "Some of these results are doubtful; see the notes after them.", "structure": {"cell": {"a": 4.329, "c": 10.508}, "sites": [["Ca", "2g", 0, 0.5, 0.2535], ["Ag", "1a", 0, 0, 0], ["Au", "1c", 0.5, 0.5, 0.5], ["Au", "1d", 0, 0, 0.5], ["Au", "2g", 0, 0.5, 0.8532], ["Si", "1b", 0.5, 0.5, 0], ["Si", "2g", 0, 0.5, 0.628]], "relaxed_in": "r²SCAN", "starting_structure": "a calculated one from the Alexandria database"}, "values": {"sites": {"Au1": {"isomer_shift_mm_per_s": null, "quadrupole_splitting_mm_per_s": -0.48, "Vzz_1e21_V_per_m2": -4.56, "asymmetry": 0, "Vzz_axis": "along c"}, "Au2": {"isomer_shift_mm_per_s": null, "quadrupole_splitting_mm_per_s": -0.23, "Vzz_1e21_V_per_m2": -2.21, "asymmetry": 0, "Vzz_axis": "along c"}, "Au3": {"isomer_shift_mm_per_s": null, "quadrupole_splitting_mm_per_s": 2.04, "Vzz_1e21_V_per_m2": 19.1, "asymmetry": 0.2, "Vzz_axis": "at right angles to c"}}}, "ground_state": {"method": "r²SCAN", "program": "dft", "energy_above_hull_meV_per_atom": 59, "magnetic_order": "none"}, "notes_on_the_results": {"notes": ["The parameters are for atoms at rest. Velocities are for the γ ray of 77.3 keV. The splitting has the sign of eQVzz, for the ground level's tabulated quadrupole moment Q of +547 mb (Stone, IAEA, INDC(NDS)-0833, 2021). A site's number counts its element's sites in the structure's order.", "At Au1 the isomer shift comes out as +2.82 mm/s.", "At Au2 the isomer shift comes out as +2.81 mm/s.", "At Au2, a coarser mesh of k-points changes the quadrupole splitting by 0.04 mm/s.", "At Au3 the isomer shift comes out as +4.54 mm/s.", "By Löwdin's projections in the DFT code, Au1's d orbitals hold 9.58 electrons, and dxy + dx²−y² − (dxz + dyz)/2 − dz² is +0.01, with z along the axis of Vzz; Au2's d orbitals hold 9.58 electrons, and dxy + dx²−y² − (dxz + dyz)/2 − dz² is +0.02, with z along the axis of Vzz; Au3's d orbitals hold 9.60 electrons, and dxy + dx²−y² − (dxz + dyz)/2 − dz² is −0.07, with z along the axis of Vzz. These counts move charge from anions to cations, so they compare only between sites with like neighbours, and to about 0.03 electron. A positive imbalance makes Vzz more positive, but uneven p orbitals, which aren't counted, often outweigh it.", "The isomer shift is against a source in Pt, from the density at the nucleus by a straight line that is fitted to the measured shifts of 12 sites. It misses those by nearly a fifth of their range, so the shift isn't given as a value."]}, "run_times": {"this_property": ["r²SCAN single point with electric field gradients (10 atoms, 1,960 k-points): 2.8 min on 4 vCPUs (Intel Xeon).", "r²SCAN single point with electric field gradients on a coarser k-mesh as a check (10 atoms, 968 k-points): 61 s on 4 vCPUs (Intel Xeon).", "r²SCAN single point (10 atoms, 432 k-points): 33 s on 4 vCPUs (AMD EPYC).", "Together these used 18 vCPU-minutes."]}}